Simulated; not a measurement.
{"formula": "ZnMn2F6", "space_group": "Pnnm", "property": "band gap and magnetic moments under pressure", "method": {"name": "r²SCAN+U (U = 1.7 eV on Mn), from cells of slightly less and more volume with the shape and atoms relaxed, at 0 K", "program": "dft", "known_error": "In our tests of r²SCAN on nine mostly stiff crystals without moments, the gap's dE/d ln V was on average 1.0 eV from the measured one and its dE/dP 7 meV per GPa, though a soft crystal's error per GPa can be many times that, and those tests say nothing of a magnet's slopes."}, "notes": ["The remaining notes are on the crystal's structure and ground state.", "In our tests on five chlorides and bromides, the gap in r²SCAN with a U was up to 1.5 eV too narrow. We have tested no fluoride, whose gap may be several eV too narrow.", "r²SCAN+U can choose the wrong magnetic order, or give one to a crystal that really has none."], "structure": {"cell": {"a": 4.919, "b": 5.455, "c": 8.947}, "sites": [["Zn", "2a", 0, 0, 0], ["Mn", "4f", 0, 0.5, 0.1884], ["F", "4g", 0.1936, 0.3219, 0], ["F", "8h", 0.2237, 0.8377, 0.1657]], "relaxed_in": "r²SCAN+U (U = 1.7 eV on Mn)", "starting_structure": "a calculated one from the Alexandria database"}, "values": {"gap_slope_with_pressure_meV_per_GPa": -31.5, "gap_slope_with_log_volume_eV": 1.49, "least_direct_gap_slope_with_log_volume_eV": 1.55, "log_moment_slope_with_log_volume": 0.04, "hydrostatic_bulk_modulus_GPa": 47.4}, "ground_state": {"method": "r²SCAN+U", "program": "dft", "energy_above_hull_meV_per_atom": 32, "band_gap_eV": 3.6, "magnetic_order": "antiferromagnetic"}, "notes_on_the_results": {"notes": ["With 2% less and more volume (steps of 0.02 in ln V), and the shape and atoms relaxed, in the same magnetic order, the pressure changes by +0.94 and −0.95 GPa, which is a bulk modulus of 47.4 GPa. Each 1% of volume changes a by 1.03%, b by 0.05% and c by −0.08%.", "The r²SCAN+U gap changes by −28 meV when squeezed and by +32 meV when stretched, so dE/d ln V is 1.49 eV and dE/dP is −31.5 meV per GPa.", "The least direct gap changes by −29 meV when squeezed and by +33 meV when stretched, so its dE/d ln V is 1.55 eV and its dE/dP is −32.7 meV per GPa.", "The integral of the spin density's size, which is 1.08 μB per atom, changes by −0.08% when squeezed and by +0.08% when stretched, so d ln m/d ln V is 0.04.", "The remaining notes are on the crystal's structure and ground state.", "Another structure of this formula, one from Alexandria in space group P4_2/mnm, lies 29 meV per atom below the crystal."]}, "run_times": {"this_property": ["r²SCAN+U relaxation in a fixed cell, 6 runs (18 atoms, 150 k-points, spin-polarised): from 24 s (2 steps) to 46 s (4 steps) on 16 vCPUs (AMD EPYC), summing to 3.1 min.", "r²SCAN+U single point with band energies, 3 runs (18 atoms, 150 k-points, bands at 36 k-points, spin-polarised): 19 to 24 s each on 16 vCPUs (AMD EPYC), summing to 64 s.", "Together these used 67 vCPU-minutes."]}}